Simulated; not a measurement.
{"formula": "CoSn6Sb", "space_group": "C2/m", "property": "orbital make-up of the electronic states", "method": {"name": "r²SCAN, with Löwdin's projections of the states", "program": "our DFT code", "known_error": "In our tests on 61 crystals, our DFT code and VASP agreed within 0.05 eV on a centre and 1 point on a share nine times in ten, but another choice of orbitals often changes a share by 10 to 60% of itself, and typically moves a centre by 0.1 eV, or by 0.3 for an early metal's d and 0.7 for a metal's p."}, "notes": ["Our DFT code projects the states on free atoms' orbitals, made orthogonal by Löwdin's method, and our own script averages over energy, so counts and shares are approximate.", "A shell's centre is the mean energy of the middle 80% of its filled states, over all its element's atoms, and its marks are the means around their 10% and 90% points. Its count includes its share of the bonds, so a formally empty shell has one too.", "Energies are from the Fermi level, and states are counted down to −12 eV, or −17 for Sn 5s, Sn 5p, Sb 5s and Sb 5p. A shell may have gaps between its marks, so its centre is a mean and needn't be a level. Weight in a distant band can pull a mark far out, and the centre too.", "Densities of states are of both spins, and are converged to about 5%, except beside narrow peaks and in dips. Those at the Fermi level are averaged over about 0.1 eV, so beside a steep edge they take in its tail.", "The rest of the states lies in shells that aren't named, such as most elements' outer s, or in no orbital, as between the atoms. Most metals' empty p shells aren't projected on, so their neighbours' counts and shares take in part of that weight.", "These states are calculated without spin–orbit coupling, which would split Sb 5p and Sn 5p.", "The remaining notes are on the crystal's structure and ground state.", "r²SCAN puts the magnetic metals Cr, Fe and Co too low in energy beside many of their compounds, so one that has been made can seem unstable, most of all where that element is among its competing phases. r²SCAN puts grey tin, the reference for Sn, about 0.1 eV per atom too far below white tin, the metal (against the real difference in Mehl et al., arXiv:2010.07168). So a metal's formation energy can be about 0.1 eV too high for each Sn atom, as our fit to measured intermetallics also finds, with a wide scatter. That changes its energy above the hull only where elemental Sn is a competing phase."], "structure": {"cell": {"a": 13.833, "b": 9.423, "c": 9.63, "beta": 134.6}, "sites": [["Co", "4e", 0.25, 0.25, 0], ["Sn", "4i", 0.1085, 0, 0.2378], ["Sn", "4i", 0.2028, 0, 0.043], ["Sn", "8j", 0.0346, 0.3418, 0.8848], ["Sn", "8j", 0.1447, 0.1588, 0.6762], ["Sb", "4f", 0.25, 0.25, 0.5]], "relaxed_in": "r²SCAN", "starting_structure": "a calculated one from the Alexandria database"}, "values": {"filled_shells": {"Co 3d": {"electrons_per_atom": 8.1, "centre_eV": -1.55, "lower_mark_eV": -2.8, "upper_mark_eV": -0.7}, "Sn 5s": {"electrons_per_atom": 1.6, "centre_eV": -6.95, "lower_mark_eV": -9.9, "upper_mark_eV": -2.8}, "Sn 5p": {"electrons_per_atom": 2.4, "centre_eV": -2.92, "lower_mark_eV": -8.0, "upper_mark_eV": -0.6}, "Sb 5s": {"electrons_per_atom": 1.6, "centre_eV": -9.5, "lower_mark_eV": -11.1, "upper_mark_eV": -4.4}, "Sb 5p": {"electrons_per_atom": 3.4, "centre_eV": -3.21, "lower_mark_eV": -7.4, "upper_mark_eV": -1.0}}, "states_at_the_fermi_level_per_eV_per_atom": 0.36, "mean_states_per_eV_per_atom_in_ranges_from_the_fermi_level": {"−1.5 to 0 eV": 0.8, "−0.3 to 0 eV": 0.42, "0 to 0.3 eV": 0.4, "0 to 1.5 eV": 0.45}, "shares_at_the_fermi_level_percent": {"Sn 5p": 65, "Co 3d": 16, "Sn 5s": 9, "Sb 5p": 5, "Sb 5s": 2, "the rest": 3}, "states_at_the_fermi_level_per_eV_per_atom_of_its_element": {"Co 3d": 0.47, "Sn 5s": 0.04, "Sn 5p": 0.31, "Sb 5s": 0.049, "Sb 5p": 0.13}}, "ground_state": {"method": "r²SCAN", "program": "our DFT code", "energy_above_hull_meV_per_atom": 158, "magnetic_order": "none"}, "notes_on_the_results": {"notes": ["Within 1.5 eV of the Fermi level the density of states, per eV and atom and averaged over about 0.1 eV, is highest (1.31) at −1.40 eV. It stays above half of that from −2.73 to −0.48 eV, which reaches beyond those 1.5 eV. Within 1.5 eV of the Fermi level it is lowest (0.34) at +0.05 eV."]}, "run_times": {"this_property": ["Our DFT code, r²SCAN single point with density of states (16 atoms, 6×6×6 k-mesh, 10×10×10 k-mesh for the density of states): 3.0 min on 16 vCPUs (Intel Xeon)."]}}